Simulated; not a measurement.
{"formula": "KBaI3", "space_group": "Cmcm", "property": "relaxed structure and formation energy", "method": {"name": "r²SCAN+rVV10", "program": "our DFT code"}, "notes": ["A learned potential took the relaxation's first steps, and DFT finished it. No distortion of lower symmetry was looked for, except any that an order of spins or orbitals brings, so the crystal may be unstable against one.", "The values with spin–orbit coupling rest on a further run, with no atom moved. All the others leave it out. In our tests on six compounds, our DFT code and VASP differed by 0.01 eV per atom on average in the coupling's effect on the formation energy.", "The hull is built from a list of measured and predicted phases of these elements, in the same method. Most of those were relaxed by a learned potential and then loosely by DFT, which in a few left the potential's cell as it was.", "A label such as I1 counts that element's sites, in the structure's order.", "The formation energy is relative to bcc K, bcc Ba and solid I₂.", "The gap of a halide in r²SCAN+rVV10 is typically 25 to 35% too narrow, by our tests.", "With spin–orbit coupling a gap in r²SCAN+rVV10 is usually too narrow, so it needn't be nearer the real one than the gap without."], "structure": {"cell": {"a": 4.861, "b": 15.57, "c": 12.283}, "sites": [["K", "4c", 0, 0.2468, 0.25], ["Ba", "4a", 0, 0, 0], ["I", "4c", 0, 0.9074, 0.25], ["I", "8f", 0, 0.3543, 0.5694]], "relaxed_in": "r²SCAN+rVV10", "before_relaxation": {"source": "a guess, made by putting other elements into another crystal's structure, and relaxing or resizing it with learned potentials", "space_group": "Cmcm", "cell": {"a": 4.882, "b": 15.887, "c": 12.303}, "sites": [["K", "4c", 0, 0.2457, 0.25], ["Ba", "4a", 0, 0, 0], ["I", "4c", 0, 0.9048, 0.25], ["I", "8f", 0, 0.3564, 0.5668]]}}, "values": {"formation_energy_eV_per_atom": -1.881, "energy_above_hull_meV_per_atom": 53, "cohesive_energy_eV_per_atom": 3.38, "band_gap_eV": 3.88, "gap_is_direct": false, "least_direct_gap_eV": 4.06, "density_g_per_cm3": 3.98, "volume_Å3_per_atom": 46.48, "magnetic_order": "none", "formation_energy_with_spin_orbit_eV_per_atom": -1.866, "band_gap_with_spin_orbit_eV": 3.64, "least_direct_gap_with_spin_orbit_eV": 3.88, "dimensions_of_bonding": 3, "is_polar": false, "nearest_neighbours_Å": {"Ba–I": 3.39, "K–I": 3.49}, "neighbours": {"K": "8 I (2 at 3.49, 4 at 3.65 and 2 at 4.27 Å)", "Ba": "6 I (2 at 3.39 and 4 at 3.43 Å) [BaI₆ octahedron, angles 87 to 93°]", "I1": "2 Ba at 3.39 Å and 2 K at 3.49 Å", "I2": "2 Ba at 3.43 Å and 3 K (2 at 3.65 and 1 at 4.27 Å)"}, "lowest_mixture_of_other_formulas": [{"formula": "BaI2", "space_group": "Pnma", "share_of_atoms": 0.6, "formation_energy_eV_per_atom": -2.096, "structure_is_from": "the Materials Project"}, {"formula": "KI", "space_group": "Fm-3m", "share_of_atoms": 0.4, "formation_energy_eV_per_atom": -1.693, "structure_is_from": "the Materials Project"}], "energy_above_that_mixture_meV_per_atom": 53}, "notes_on_the_results": {"notes": ["Through its 6 I, Ba shares edges with 2 Ba, and corners with 2 Ba (Ba–I–Ba 130°). That count leaves out K.", "Another structure of this formula, one from Alexandria in space group Pnma, lies 37 meV per atom below the crystal. That structure has a formation energy of −1.918 eV per atom and 43.6 Å³ per atom, and is listed with 20 atoms in its primitive cell. On its own mesh of k-points, that structure's gap is 3.9 eV in r²SCAN+rVV10.", "The relaxed crystal is itself among the listed phases, one built by analogy with a form of KSrI₃.", "No moments survive from a start with parallel spins.", "The band gap is indirect, from Γ to the zone-boundary point k = (0, 1, 0). The least direct gap lies at a point near k = (0, 0.79, 0). Here k is in the reciprocal axes of the conventional cell."], "on_the_method": {"known_error": "On compounds with a large volume per atom in our tests, it missed measured formation enthalpies by 0.06 eV per atom and volumes by 1.7% on average. Its competing phases and elements may have used any of our builds. Put on one zero, their energies agreed within 0.13 meV per atom in nine of ten, but about one magnetic run in fifty ended in another state."}}, "run_times": {"relaxation_and_ground_state": ["The learned potential PET-MAD, first guess at the structure, which DFT may not use (10 atoms): 9 s on 4 vCPUs (Intel Xeon).", "Our DFT code, r²SCAN+rVV10 single point, 2 runs (10 atoms): 15 s (12 k-points) and 36 s (24 k-points, spin-polarised) on 4 vCPUs (Intel Xeon).", "Our DFT code, r²SCAN+rVV10 relaxation (10 atoms, 24 k-points, 6 steps): 50 s on 4 vCPUs (Intel Xeon).", "Our DFT code, r²SCAN+rVV10 relaxation (10 atoms, 96 k-points, 2 steps): 6 s on 16 vCPUs (Intel Xeon).", "Our DFT code, r²SCAN+rVV10 single point with band energies (10 atoms, 24 k-points, bands at 44 k-points): 8 s on 16 vCPUs (Intel Xeon).", "Our DFT code, r²SCAN+rVV10 single point with band energies, 2 runs (10 atoms, 24 k-points): 13 s (bands at 23 k-points) and 26 s (bands at 7 k-points) on 4 vCPUs.", "Our DFT code, r²SCAN+rVV10+SOC single point with band energies, 2 runs (10 atoms, 12 k-points): 18 s (bands at 13 k-points) and 18 s (with a search for the band edges over many further k-points) on 16 vCPUs (Intel Xeon).", "Together these used 23 vCPU-minutes."]}}